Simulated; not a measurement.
{"formula": "Mg3CdTe4", "space_group": "P-43m", "property": "core-level shift in X-ray photoemission", "of": {"line": "Cd 3d", "reference": "cadmium, in space group 194"}, "method": {"name": "r²SCAN without spin–orbit coupling, with a core electron taken out of one atom in a supercell of 32 atoms, and the valence electrons relaxed (ΔSCF). Our own script subtracts the reference crystal's result", "program": "VASP 6.6.1, with our DFT code and pydefect 0.10.1 for a charged supercell's images", "known_error": "In our tests on 31 lines of mostly covalent crystals with a gap and no oxygen or halogen, it missed the measured shifts by 0.3 eV on average, usually too high, and by about 0.9 in diamond, AlN and ZnS, while in ionic oxides most shifts were about 1 eV too high."}, "notes": ["The hole leaves the supercell charged. The screening part includes a correction of +0.37 eV for its periodic images, with the electrons' permittivity of 5.5 that our DFT code gives in r²SCAN.", "Counted from the valence band's top, as the known error's measurements of such crystals are too, a shift tells as much of that top as of the atom's charge. Counted from the Fermi level, as most spectra are, the line would lie higher by up to that top's real distance from the conduction band. The top is r²SCAN's, whose error differs between kinds of state, so a small shift between two crystals with unlike tops may be the functional's.", "If the valence band's top is mainly of the p states of Te, spin–orbit coupling would raise it, and the shift with it, by tenths of an eV.", "A positive shift is a higher binding energy than the reference's. The initial-state part is from the level's depth in the ground state, and the screening part is positive where the hole is screened less well than in the reference. Satellites, vibrations and surfaces are left out.", "The level's depth is from the crystal's own cell, and the screening part from two runs of the supercell with the same settings, with the hole and without. There the hole's atom is a species of its own, and the others may have softer PAW files.", "The reference was calculated at its measured structure.", "The remaining notes are on the crystal's structure and ground state.", "The gap in r²SCAN+rVV10 is typically 20 to 30% too narrow, by our tests.", "With spin–orbit coupling a gap in r²SCAN+rVV10 is usually too narrow, so it needn't be nearer the real one than the gap without."], "structure": {"cell": {"a": 6.458}, "sites": [["Mg", "3c", 0, 0.5, 0.5], ["Cd", "1a", 0, 0, 0], ["Te", "4e", 0.253, 0.253, 0.253]], "relaxed_in": "r²SCAN+rVV10", "starting_structure": "an ordered model of a disordered alloy, made by putting other elements into a structure from the Materials Project or the Crystallography Open Database and relaxing it with the learned potential PET-OMat"}, "values": {"binding_energy_from_the_valence_band_top_eV": 404.33, "binding_energy_shift_eV": -0.87, "initial_state_part_eV": -1.84, "screening_part_eV": 0.97, "counted_from": "the valence band's top", "reference_counted_from": "the Fermi level"}, "ground_state": {"method": "r²SCAN+rVV10", "program": "our DFT code", "energy_above_hull_meV_per_atom": 2, "magnetic_order": "none"}, "run_times": {"this_property": ["Our DFT code, r²SCAN DFPT permittivity and Born charges with their ground state (8 atoms, 5×5×5 k-mesh, 5×5×5 k-mesh for the density and further k-points of its own for the field's response): 15 s on 16 vCPUs (AMD EPYC).", "pydefect, image-charge correction: 1 s on 4 vCPUs (Intel Xeon).", "Its runs, timed or not, include those on its reference."]}}